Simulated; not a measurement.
{"formula": "CuInSe2", "space_group": "I-42d", "property": "the elastic constants, and the bulk, shear and Young's moduli", "method": {"name": "small strains, starting from the crystal as relaxed in BLYP", "program": "our DFT code", "run_in": "BLYP", "as_run": ["Our DFT code strained the relaxed crystal, in BLYP."], "in_general": "The cell is strained slightly along each independent direction, its atoms are relaxed, and the elastic constants are read from the stresses, in the ground state's own method and magnetic order. The moduli are Hill's means for a dense polycrystal at 0 K. They say how a perfect crystal gives at first, and nothing of when it yields or breaks. Our DFT code, VASP or ABINIT gives the forces and stresses, and our own scripts fit the constants to them. Outside our DFT code they also relax the atoms, and they correct VASP's stress for its cutoff."}, "notes": ["Our DFT code strained the relaxed crystal, in BLYP."], "structure": {"cell": {"a": 6, "c": 12.07}, "sites": [["Cu", "4a", 0, 0, 0], ["In", "4b", 0, 0, 0.5], ["Se", "8d", 0.2209, 0.25, 0.125]], "relaxed_in": "BLYP", "starting_structure": "a measured one from the Crystallography Open Database"}, "values": {"bulk_modulus_in_GPa": 44, "shear_modulus_in_GPa": 21, "Young's_modulus_in_GPa": 54}, "notes_on_the_results": {"notes": ["Elastic constants in GPa (atoms relaxed under strains of about 2%, x along a and y in the plane of a and b): C₁₁ = 60.7, C₁₂ = 35.1, C₁₃ = 35.1, C₃₃ = 61.2, C₄₄ = 28.9, C₆₆ = 29.0.", "A polycrystal, by Hill's mean: bulk modulus 43.7 GPa, shear modulus 20.9 GPa, Young's modulus 54.2 GPa, Poisson's ratio 0.29."]}, "run_times": {"this_calculation": ["Our DFT code, BLYP relaxation in a fixed cell for the elastic constants, 4 runs (8 atoms, 11×11×11 k-mesh): from 90 s (6 steps) to 6.3 min (7 steps) on 16 vCPUs, summing to 12 min."]}}